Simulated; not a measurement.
{"formula": "Mn2CrF6", "space_group": "P4_2/mnm", "property": "band gap and magnetic moments under pressure", "method": {"name": "r²SCAN+U (U = 1.7 eV on Mn and 1 eV on Cr), from cells of slightly less and more volume with the shape and atoms relaxed, at 0 K", "program": "dft", "known_error": "In our tests of r²SCAN on nine mostly stiff crystals without moments, the gap's dE/d ln V was on average 1.0 eV from the measured one and its dE/dP 7 meV per GPa, though a soft crystal's error per GPa can be many times that, and those tests say nothing of a magnet's slopes."}, "notes": ["The remaining notes are on the crystal's structure and ground state.", "In our tests on five chlorides and bromides, the gap in r²SCAN with a U was up to 1.5 eV too narrow. We have tested no fluoride, whose gap may be several eV too narrow.", "r²SCAN+U can choose the wrong magnetic order, or give one to a crystal that really has none."], "caution": "Some of these results are doubtful; see the notes after them.", "values": {"gap_slope_with_pressure_meV_per_GPa": -3.6, "gap_slope_with_log_volume_eV": 0.35, "least_direct_gap_slope_with_log_volume_eV": 0.32, "log_moment_slope_with_log_volume": 0.06, "hydrostatic_bulk_modulus_GPa": 96.5}, "structure": {"cell": {"a": 4.79, "c": 10.18}, "sites": [["Mn", "4e", 0, 0, 0.3334], ["Cr", "2a", 0, 0, 0], ["F", "4f", 0.2955, 0.2955, 0], ["F", "8j", 0.305, 0.305, 0.3309]], "relaxed_in": "r²SCAN+U (U = 1.7 eV on Mn and 1 eV on Cr)", "starting_structure": "a calculated one from the Alexandria database"}, "ground_state": {"method": "r²SCAN+U", "program": "dft", "energy_above_hull_meV_per_atom": 25, "band_gap_eV": 1.73, "magnetic_order": "antiferromagnetic"}, "notes_on_the_results": {"notes": ["With 2% less and more volume (steps of 0.02 in ln V), and the shape and atoms relaxed, in the same magnetic order, the pressure changes by +2.01 and −1.84 GPa, which is a bulk modulus of 96.5 GPa. Each 1% of volume changes a by 0.40% and c by 0.19%.", "The r²SCAN+U gap changes by −7 meV when squeezed and by +7 meV when stretched, so dE/d ln V is 0.35 eV and dE/dP is −3.6 meV per GPa.", "The least direct gap changes by −7 meV when squeezed and by +6 meV when stretched, so its dE/d ln V is 0.32 eV and its dE/dP is −3.4 meV per GPa.", "The integral of the spin density's size, which is 1.52 μB per atom, changes by −0.13% when squeezed and by +0.12% when stretched, so d ln m/d ln V is 0.06.", "A small strain leads to a lower energy, so the structure may be unstable, and these results are for it with its symmetry kept.", "A slope of under 1 eV in the volume is within the method's error, so even its sign is unsure.", "The remaining notes are on the crystal's structure and ground state.", "The lowest calculated mixture of competing phases rests on the fitted energy of Cr, with which that metal's compounds are usually off by 0.1 eV for each of its atoms, and seldom by over 0.3. Alloys and other metal-rich compounds of Cr are left out in r²SCAN+U, and one of them might lower the mixture."]}, "run_times": {"this_property": ["r²SCAN+U relaxation in a fixed cell, 5 runs (18 atoms, 192 k-points, spin-polarised): from 15 s (1 step) to 37 s (4 steps) on 16 vCPUs (AMD EPYC), summing to 2.1 min.", "r²SCAN+U single point with band energies, 3 runs (18 atoms, 192 k-points, bands at 29 k-points, spin-polarised): 12 to 16 s each on 16 vCPUs (AMD EPYC), summing to 42 s.", "Together these used 45 vCPU-minutes."]}}